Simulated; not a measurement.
{"series": "Mg on C's site in different crystals, at a charge of 0, as a scatterer of heat", "what_changes": "the host, in order of its own conductivity", "about": "These values are gathered from the members' own records, and the series may have further members that aren't given here. A pair of members is compared in the methods that have both. The methods disagree on it if two put it in opposite orders, each by more than any stated margin, and it's otherwise too close to tell if one is within that margin. Signs are counted likewise. A percentage is null where the mean size is within the margin. Agreement between methods doesn't show that they're right.", "quantities": [{"quantity": "the thermal resistivity that 1e20 defects per cm³ add at 300 K, in m K/kW", "methods_and_checks": ["Each value is from VASP's force constants in that method, our T-matrix for one defect, and phono3py's Boltzmann equation, with our own sum over the three lowest branches. HSE06 and PBEsol take part of their force constants from r²SCAN, so the three aren't independent. Scattering by free carriers is left out, and for dopants that give them the measured added resistivity is typically four times r²SCAN's. For other impurities r²SCAN's is typically off by a factor of 1.6, either way. Both missed our pass mark of 1.5. Defects nearly always lower the conductivity, so the tally of signs says little here."], "members": [{"member": "4H-SiC", "note": "It's at 2a (0, 0, 0.1874). In r²SCAN the guest has moved 1.4 Å off the site of the C that it replaces, so it isn't a plain substitution, and is more like an interstitial beside a vacancy.", "r²SCAN": 4.11, "HSE06": 4.2, "PBEsol": 4.9}, {"member": "3C-SiC", "note": "In r²SCAN the guest has moved 1.4 Å off the site of the C that it replaces, so it isn't a plain substitution, and is more like an interstitial beside a vacancy.", "r²SCAN": 4.19, "HSE06": 4.22, "PBEsol": 5.62}, {"member": "diamond", "note": "It's rough in every method, for a reason that its own record gives.", "r²SCAN": 3.23, "HSE06": 2.87, "PBEsol": 3.04}], "agreement": {"all methods": {"on_each_member's_sign": {"agree": 3, "disagree": 0}, "on_each_pair's_order": {"agree": 3, "disagree": 0}}, "HSE06 against r²SCAN": {"on_each_member's_sign": {"agree": 3, "disagree": 0}, "on_each_pair's_order": {"agree": 3, "disagree": 0}, "mean_difference": -0.08, "mean_absolute_difference_as_percent_of_the_mean_size": 4.2, "mean_absolute_difference_in_changes_between_members_as_percent_of_their_mean_size": 46.9}, "PBEsol against r²SCAN": {"on_each_member's_sign": {"agree": 3, "disagree": 0}, "on_each_pair's_order": {"agree": 3, "disagree": 0}, "mean_difference": 0.677, "mean_absolute_difference_as_percent_of_the_mean_size": 20.9, "mean_absolute_difference_in_changes_between_members_as_percent_of_their_mean_size": 168.7}}}, {"quantity": "the fall in the conductivity, as a mean over directions, at 300 K with 1e20 defects per cm³, in per cent", "methods_and_checks": ["Each value is from VASP's force constants in that method, our T-matrix for one defect, and phono3py's Boltzmann equation, with our own sum over the three lowest branches. HSE06 and PBEsol take part of their force constants from r²SCAN, so the three aren't independent. Scattering by free carriers is left out, and for dopants that give them the measured added resistivity is typically four times r²SCAN's. For other impurities r²SCAN's is typically off by a factor of 1.6, either way. Both missed our pass mark of 1.5. Defects nearly always lower the conductivity, so the tally of signs says little here."], "members": [{"member": "4H-SiC", "note": "It's at 2a (0, 0, 0.1874). In r²SCAN the guest has moved 1.4 Å off the site of the C that it replaces, so it isn't a plain substitution, and is more like an interstitial beside a vacancy.", "r²SCAN": 62.9, "HSE06": 65.6, "PBEsol": 67.0}, {"member": "3C-SiC", "note": "In r²SCAN the guest has moved 1.4 Å off the site of the C that it replaces, so it isn't a plain substitution, and is more like an interstitial beside a vacancy.", "r²SCAN": 66.7, "HSE06": 68.6, "PBEsol": 72.2}, {"member": "diamond", "note": "It's rough in every method, for a reason that its own record gives.", "r²SCAN": 87.9, "HSE06": 87.8, "PBEsol": 87.1}], "agreement": {"margin": 1.0, "all methods": {"on_each_member's_sign": {"agree": 3, "disagree": 0}, "on_each_pair's_order": {"agree": 3, "disagree": 0}}, "HSE06 against r²SCAN": {"on_each_member's_sign": {"agree": 3, "disagree": 0}, "on_each_pair's_order": {"agree": 3, "disagree": 0}, "mean_difference": 1.5, "mean_absolute_difference_as_percent_of_the_mean_size": 2.2, "mean_absolute_difference_in_changes_between_members_as_percent_of_their_mean_size": 11.2}, "PBEsol against r²SCAN": {"on_each_member's_sign": {"agree": 3, "disagree": 0}, "on_each_pair's_order": {"agree": 3, "disagree": 0}, "mean_difference": 2.93, "mean_absolute_difference_as_percent_of_the_mean_size": 4.8, "mean_absolute_difference_in_changes_between_members_as_percent_of_their_mean_size": 25.2}}}, {"quantity": "the guest's mean stiffness against being moved alone, as a change in per cent from that of the atom that it replaces", "methods_and_checks": ["Each value is from VASP's force constants in that method, our T-matrix for one defect, and phono3py's Boltzmann equation, with our own sum over the three lowest branches. HSE06 and PBEsol take part of their force constants from r²SCAN, so the three aren't independent. Scattering by free carriers is left out, and for dopants that give them the measured added resistivity is typically four times r²SCAN's. For other impurities r²SCAN's is typically off by a factor of 1.6, either way. Both missed our pass mark of 1.5."], "members": [{"member": "4H-SiC", "note": "It's at 2a (0, 0, 0.1874). In r²SCAN the guest has moved 1.4 Å off the site of the C that it replaces, so it isn't a plain substitution, and is more like an interstitial beside a vacancy.", "r²SCAN": -21.0, "HSE06": -23.0, "PBEsol": -22.0}, {"member": "3C-SiC", "note": "In r²SCAN the guest has moved 1.4 Å off the site of the C that it replaces, so it isn't a plain substitution, and is more like an interstitial beside a vacancy.", "r²SCAN": -23.0, "HSE06": -26.0, "PBEsol": -25.0}, {"member": "diamond", "note": "It's rough in every method, for a reason that its own record gives.", "r²SCAN": -44.0, "HSE06": -47.0, "PBEsol": -45.0}], "agreement": {"margin": 2.0, "all methods": {"on_each_member's_sign": {"agree": 3, "disagree": 0}, "on_each_pair's_order": {"agree": 2, "disagree": 0, "too_close_to_tell": 1}}, "HSE06 against r²SCAN": {"on_each_member's_sign": {"agree": 3, "disagree": 0}, "on_each_pair's_order": {"agree": 2, "disagree": 0, "too_close_to_tell": 1}, "mean_difference": -2.67, "mean_absolute_difference_as_percent_of_the_mean_size": 9.1, "mean_absolute_difference_in_changes_between_members_as_percent_of_their_mean_size": 4.3}, "PBEsol against r²SCAN": {"on_each_member's_sign": {"agree": 3, "disagree": 0}, "on_each_pair's_order": {"agree": 2, "disagree": 0, "too_close_to_tell": 1}, "mean_difference": -1.33, "mean_absolute_difference_as_percent_of_the_mean_size": 4.5, "mean_absolute_difference_in_changes_between_members_as_percent_of_their_mean_size": 4.3}}}]}